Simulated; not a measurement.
{"formula": "PbTa4O11", "space_group": "R32", "property": "orbital make-up of the electronic states", "method": {"name": "r²SCAN, with Löwdin's projections of the states", "program": "our DFT code", "known_error": "In our tests on 61 crystals, our DFT code and VASP agreed within 0.05 eV on a centre and 1 point on a share nine times in ten, but another choice of orbitals often changes a share by 10 to 60% of itself, and typically moves a centre by 0.1 eV, or by 0.3 for an early metal's d and 0.7 for a metal's p."}, "notes": ["Our DFT code projects the states on free atoms' orbitals, made orthogonal by Löwdin's method, and our own script averages over energy, so counts and shares are approximate.", "A shell's centre is the mean energy of the middle 80% of its filled states, over all its element's atoms, and its marks are the means around their 10% and 90% points. Its count includes its share of the bonds, so a formally empty shell has one too.", "What a shell has below the lowest energy that is counted, as in the 2s bands of N, O and F, is left out, so its count can be short.", "Energies are from the valence-band top, and states are counted down to −12 eV, or −17 for Pb 6s. A shell may have gaps between its marks, so its centre is a mean and needn't be a level. Weight in a distant band can pull a mark far out, and the centre too.", "The shares of the highest filled and the lowest empty state are means over any states that are degenerate with them. Those within 0.3 eV can differ, since a flatter band nearby can outweigh that state.", "The rest of the states lies in shells that aren't named, such as most elements' outer s, or in no orbital, as between the atoms. Most metals' empty p shells aren't projected on, so their neighbours' counts and shares take in part of that weight.", "These states are calculated without spin–orbit coupling, which would split Pb 6p and Ta 5d.", "The remaining notes are on the crystal's structure and ground state.", "In a wide-gap oxide of Ti, V, Nb, Ta, Mo or W, the gap in r²SCAN is typically 0 to 15% below the measured edge of absorption, by our tests."], "structure": {"cell": {"a": 6.245, "c": 36.943}, "sites": [["Pb", "6c", 0, 0, 0.082], ["Ta", "6c", 0, 0, 0.2506], ["Ta", "9d", 0.3683, 0, 0], ["Ta", "9e", 0.6429, 0, 0.5], ["O", "6c", 0, 0, 0.1562], ["O", "6c", 0, 0, 0.3434], ["O", "9d", 0.7511, 0, 0], ["O", "9e", 0.2439, 0, 0.5], ["O", "18f", 0.0257, 0.2687, 0.2811], ["O", "18f", 0.0518, 0.7718, 0.7817]], "relaxed_in": "r²SCAN", "starting_structure": "a measured one from the Crystallography Open Database"}, "values": {"filled_shells": {"Pb 6s": {"electrons_per_atom": 1.9, "centre_eV": -4.81, "lower_mark_eV": -6.9, "upper_mark_eV": -0.2}, "Pb 6p": {"electrons_per_atom": 0.7, "centre_eV": -3.0, "lower_mark_eV": -4.9, "upper_mark_eV": -1.1}, "Ta 5d": {"electrons_per_atom": 2.3, "centre_eV": -3.85, "lower_mark_eV": -5.6, "upper_mark_eV": -1.6}, "O 2p": {"electrons_per_atom": 4.9, "centre_eV": -2.49, "lower_mark_eV": -5.1, "upper_mark_eV": -0.6}}, "shares_within_0.3_eV_of_the_valence_band_top_percent": {"O 2p": 80, "Pb 6s": 14, "Ta 5d": 4, "Pb 6p": 1, "the rest": 2}, "shares_within_0.3_eV_of_the_conduction_band_bottom_percent": {"Ta 5d": 84, "O 2p": 11, "Pb 6p": 3, "the rest": 2}, "shares_of_the_highest_filled_state_percent": {"O 2p": 77, "Pb 6s": 17, "Ta 5d": 3, "Pb 6p": 1, "the rest": 2}, "shares_of_the_lowest_empty_state_percent": {"Ta 5d": 85, "O 2p": 11, "Pb 6p": 2, "the rest": 2}}, "ground_state": {"method": "r²SCAN", "program": "our DFT code", "energy_above_hull_meV_per_atom": 0, "magnetic_order": "none"}, "notes_on_the_results": {"notes": ["The remaining notes are on the crystal's structure and ground state.", "The crystal's relaxation began in space group R3 with 32 atoms in the primitive cell, and ended within 0.03 Å of the higher symmetry of space group R32."]}, "run_times": {"this_property": ["Our DFT code, r²SCAN single point with density of states (32 atoms, 5×5×5 k-mesh, 11×11×11 k-mesh for the density of states): 2.7 min on 16 vCPUs (AMD EPYC)."]}}